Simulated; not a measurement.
{"material": "amorphous SiO₂/largely crystalline HfO₂ with an oxide layer of 75% Sr and 25% Ge", "family": "dipole layers between amorphous silica and largely crystalline hafnia", "design": {"dopant": "Ge", "codopant": "Sr", "share": 75}, "added_cations_1e14_per_cm2": {"Ge": 1.81, "Sr": 5.44}, "method": "Learned potentials made this structure. NEP89 quenched the two films, and PET-MAD relaxed them, and then, with every mass set to 25 u, melted the middle of the stack at 5000 K, held it at 3200 K for 4.5 ps, cooled it to 1400 K in 9 ps and then to 100 K, and relaxed it. r²SCAN at 500 eV (PAW, Γ point, dipole correction) then relaxed it for up to 12 steps, towards 0.12 eV/Å. Atoms tagged 0 stayed where the potentials put them, and those tagged 2 moved as one body. The undoped stacks' and crystalline oxides' values were calculated beforehand in the DFT code, with the same PAW files. A threshold shift is the vacuum step of a blank, which is the same stack with a layer of HfO₂, less this stack's.", "check_against_measurements": "This method missed its check: for six elements, differences between mean shifts were 0.32 V off, where 0.25 was allowed and predicting no change gives 0.44. That supports a large change's direction, and not its size. The other quantities are unchecked. No measured shift was compared for Ge. Measured with Sr alone, in other stacks: the most negative of five caps of unknown dose (Kirsch et al., Applied Physics Letters, 2008), whose shifts were 0.25 to 0.6 V in size (Sivasubramani et al., VLSI Symposium 2007).", "limits": "There is no silicon channel, gate metal or fixed charge, and the layer was put at the interface by hand. The potentials have no explicit long-range electrostatics. PET-MAD's energies favour large dipoles more than r²SCAN's do, so it probably exaggerates differences between layers. The slab's free faces can set its gap. The melt's height is fixed by an assumed volume for each oxide, which the added thickness mostly repeats.", "note": "This is one small glass. Its step scatters from glass to glass by 0.6 to 1.2 V, depending on the layer, so only the mean of many is a prediction. A state's shares are as the DFT code divides it among the atoms, and another division would give other shares.", "zero_of_the_shifts": "The blank only adds HfO₂ to HfO₂, which should shift nothing, yet its vacuum step lies 0.26 ± 0.05 V from that of the stack with no layer, for an unknown cause. So the zero of these shifts is unsure by about that much, and those from the blank were mostly more negative than the measured ones.", "threshold_shift_of_all_cells_V": {"mean": -0.923, "standard_error": 0.083, "cells": 128, "mean_from_the_stack_with_no_layer": -0.659}, "r2SCAN": {"vacuum_step_hafnia_less_silica_eV": -0.643, "slab_gap_eV": 4.329, "highest_filled_state_shares": {"O": 0.95, "Si": 0.03, "Hf": 0.0, "Sr": 0.01, "Ge": 0.0}, "lowest_empty_state_shares": {"O": 0.66, "Si": 0.12, "Hf": 0.08, "Sr": 0.09, "Ge": 0.06}, "threshold_shift_V": -0.997, "largest_force_left_eV_per_angstrom": 0.08, "dopants": {"Ge": {"effective_coordination_number": 3.92, "oxygen_bond_angstrom": 1.757, "share_of_its_oxygens_on_Si": 0.25, "share_of_its_oxygens_on_Hf": 0.38}, "Sr": {"effective_coordination_number": 5.39, "oxygen_bond_angstrom": 2.52, "share_of_its_oxygens_on_Si": 0.52, "share_of_its_oxygens_on_Hf": 0.4}}, "Si_O_Si_bridges": 43, "oxygens_on_one_Si": 10, "O_O_bonds": 0}, "HSE06_on_that_structure": {"vacuum_step_hafnia_less_silica_eV": -0.72, "slab_gap_eV": 5.392}, "structure_from_the_learned_potentials": {"cell_angstrom": [10.5, 10.5, 29.0], "elements": "O O Si O Si O Si O O O O Si O Si O O Si O O O O O O Si O O O O Si O O O Si Si Si O O Si O O Si O Si O O Si Si O O Si O Si Si O Si Si O O O O O O O O O O O Si O O Si Si O O Hf Hf O O O Hf Hf O O O O Hf Hf O Hf O Hf Hf O O O O O O O Hf Hf O O O O O O O O O Hf Hf O O O Hf Hf O O Hf O Hf O O O O Hf O Hf Hf O Hf Hf O O O O O Hf O Hf O O O Sr Sr O Sr O Sr O Ge O O O Ge O O O O Sr Sr", "tags": "000011001110110101010000001100001000010110110011101011110100011001001010111221221112122122212111212211112111122112121222212221112221122212121221111111111111111111", "positions_angstrom": [[2.664, 7.051, 7.459], [5.564, 3.476, 7.931], [6.219, 0.589, 6.961], [2.446, 10.055, 8.871], [4.76, 4.121, 11.878], [6.357, 9.639, 9.795], [6.163, 3.412, 6.43], [1.375, 8.033, 5.427], [0.497, 9.926, 10.254], [6.398, 1.328, 13.656], [0.761, 4.972, 10.335], [8.824, 4.387, 7.248], [4.771, 5.727, 12.09], [6.985, 2.181, 12.415], [7.292, 1.156, 8.073], [0.256, 7.028, 16.296], [5.41, 6.345, 5.937], [4.303, 7.475, 9.564], [6.736, 7.254, 5.628], [10.218, 0.652, 12.194], [0.376, 8.959, 7.678], [8.032, 5.595, 7.928], [9.531, 3.603, 8.489], [0.558, 3.048, 8.511], [3.46, 4.846, 8.509], [6.916, 9.828, 6.226], [8.598, 2.515, 12.818], [6.731, 1.499, 10.941], [0.179, 8.973, 6.08], [4.008, 6.889, 5.243], [3.392, 2.081, 8.531], [5.607, 4.732, 5.613], [1.83, 1.141, 14.946], [7.649, 8.38, 6.418], [3.836, 6.4, 8.386], [9.908, 4.815, 6.108], [5.872, 1.86, 5.964], [9.665, 1.424, 13.529], [5.21, 6.528, 7.535], [1.437, 7.654, 9.83], [10.268, 0.85, 10.539], [7.77, 8.082, 8.029], [4.674, 7.193, 12.837], [9.471, 6.904, 9.677], [9.162, 8.438, 5.781], [3.307, 0.58, 7.908], [8.054, 6.828, 8.977], [6.265, 3.656, 12.402], [0.542, 2.003, 14.206], [0.934, 4.253, 6.002], [3.603, 3.435, 12.786], [4.21, 3.451, 8.795], [7.236, 0.553, 9.666], [6.843, 6.983, 10.065], [1.188, 9.059, 9.059], [5.693, 8.144, 10.2], [0.987, 2.714, 5.381], [4.59, 3.567, 10.376], [1.383, 4.032, 7.532], [1.86, 5.415, 5.369], [4.829, 0.07, 7.657], [0.512, 2.224, 10.068], [8.811, 0.526, 9.959], [2.594, 0.757, 6.454], [7.766, 3.491, 6.449], [4.324, 4.924, 15.153], [0.278, 0.039, 5.573], [2.464, 6.873, 5.839], [5.246, 8.348, 11.755], [0.528, 1.597, 7.762], [0.358, 6.498, 10.468], [1.073, 1.298, 6.232], [0.169, 6.902, 12.026], [2.392, 6.945, 19.92], [8.93, 5.121, 19.689], [2.48, 8.694, 23.337], [1.01, 8.696, 21.943], [2.9, 2.342, 15.321], [8.981, 8.705, 21.736], [2.482, 1.692, 23.336], [8.711, 8.775, 19.649], [7.479, 1.462, 17.784], [7.349, 8.761, 18.12], [1.335, 10.445, 23.757], [7.604, 0.043, 19.836], [2.482, 5.19, 23.334], [10.398, 3.443, 22.221], [10.222, 1.596, 18.107], [7.735, 5.195, 23.321], [3.78, 6.942, 23.706], [5.144, 6.944, 22.231], [3.592, 1.79, 19.698], [3.778, 10.443, 23.712], [10.039, 3.451, 20.145], [3.199, 7.663, 13.271], [2.445, 0.027, 13.989], [8.981, 1.694, 21.739], [7.655, 6.792, 19.717], [1.013, 5.192, 21.938], [5.142, 10.444, 22.233], [3.538, 5.221, 19.48], [7.654, 3.597, 19.235], [4.876, 10.369, 20.055], [10.174, 6.889, 20.069], [3.727, 8.698, 21.75], [5.186, 5.193, 18.088], [10.079, 8.739, 18.202], [4.943, 3.451, 20.078], [4.846, 1.679, 18.123], [6.257, 8.695, 21.937], [5.146, 3.443, 22.23], [7.228, 1.383, 15.694], [2.329, 5.609, 17.813], [6.259, 1.692, 21.944], [9.943, 5.254, 17.91], [10.4, 6.944, 22.219], [3.498, 8.674, 19.56], [9.032, 6.947, 23.689], [6.589, 10.442, 23.755], [7.734, 8.695, 23.322], [8.985, 5.196, 21.736], [6.244, 7.039, 18.334], [1.334, 3.444, 23.757], [9.03, 10.447, 23.699], [3.731, 1.691, 21.75], [2.381, 0.161, 19.435], [0.805, 10.356, 18.203], [2.115, 8.604, 17.971], [7.736, 1.693, 23.326], [10.396, 10.447, 22.224], [3.779, 3.439, 23.706], [6.122, 10.375, 18.34], [8.875, 1.712, 19.53], [6.259, 5.195, 21.936], [6.59, 3.447, 23.752], [1.337, 6.941, 23.752], [7.612, 6.297, 16.874], [9.029, 3.446, 23.692], [0.922, 7.013, 18.398], [3.731, 5.19, 21.75], [6.046, 3.317, 18.089], [1.013, 1.695, 21.941], [6.591, 6.946, 23.75], [10.136, 10.45, 20.086], [0.066, 4.666, 12.904], [1.342, 8.912, 12.442], [6.0, 10.486, 16.172], [2.72, 6.753, 15.599], [2.514, 3.376, 19.243], [1.116, 3.47, 17.223], [4.915, 6.964, 20.024], [3.176, 3.875, 14.464], [4.854, 8.604, 18.043], [9.121, 5.05, 14.936], [1.386, 0.582, 16.39], [9.315, 6.02, 16.345], [6.539, 3.209, 16.117], [8.872, 0.686, 14.702], [5.616, 7.4, 14.116], [1.668, 4.71, 14.653], [6.632, 5.275, 14.745], [4.858, 9.887, 14.101]]}, "structure_after_r2SCAN": {"cell_angstrom": [10.5, 10.5, 29.0], "elements": "O O Si O Si O Si O O O O Si O Si O O Si O O O O O O Si O O O O Si O O O Si Si Si O O Si O O Si O Si O O Si Si O O Si O Si Si O Si Si O O O O O O O O O O O Si O O Si Si O O Hf Hf O O O Hf Hf O O O O Hf Hf O Hf O Hf Hf O O O O O O O Hf Hf O O O O O O O O O Hf Hf O O O Hf Hf O O Hf O Hf O O O O Hf O Hf Hf O Hf Hf O O O O O Hf O Hf O O O Sr Sr O Sr O Sr O Ge O O O Ge O O O O Sr Sr", "tags": "000011001110110101010000001100001000010110110011101011110100011001001010111221221112122122212111212211112111122112121222212221112221122212121221111111111111111111", "positions_angstrom": [[2.664, 7.051, 7.459], [5.564, 3.476, 7.931], [6.219, 0.589, 6.961], [2.446, 10.055, 8.871], [4.792, 4.077, 11.828], [6.37, 9.616, 9.783], [6.163, 3.412, 6.43], [1.375, 8.033, 5.427], [0.519, 9.814, 10.252], [6.446, 1.232, 13.466], [0.843, 4.846, 10.068], [8.824, 4.387, 7.248], [4.827, 5.681, 12.028], [7.037, 2.153, 12.294], [7.292, 1.156, 8.073], [0.356, 6.961, 15.927], [5.41, 6.345, 5.937], [4.332, 7.464, 9.564], [6.736, 7.254, 5.628], [10.188, 0.534, 12.117], [0.376, 8.959, 7.678], [8.032, 5.595, 7.928], [9.531, 3.603, 8.489], [0.558, 3.048, 8.511], [3.46, 4.846, 8.509], [6.916, 9.828, 6.226], [8.64, 2.473, 12.701], [6.792, 1.519, 10.816], [0.179, 8.973, 6.08], [4.008, 6.889, 5.243], [3.392, 2.081, 8.531], [5.607, 4.732, 5.613], [1.88, 1.061, 14.662], [7.649, 8.38, 6.418], [3.836, 6.4, 8.386], [9.908, 4.815, 6.108], [5.872, 1.86, 5.964], [9.701, 1.383, 13.408], [5.21, 6.528, 7.535], [1.488, 7.564, 9.746], [10.293, 0.752, 10.478], [7.77, 8.082, 8.029], [4.614, 7.144, 12.755], [9.534, 6.856, 9.591], [9.162, 8.438, 5.781], [3.307, 0.58, 7.908], [8.084, 6.824, 8.963], [6.299, 3.612, 12.332], [0.595, 1.994, 14.01], [0.934, 4.253, 6.002], [3.607, 3.365, 12.66], [4.21, 3.451, 8.795], [7.275, 0.506, 9.618], [6.9, 6.972, 10.077], [1.23, 9.0, 9.041], [5.732, 8.119, 10.189], [0.987, 2.714, 5.381], [4.643, 3.533, 10.337], [1.383, 4.032, 7.532], [1.86, 5.415, 5.369], [4.829, 0.07, 7.657], [0.498, 2.163, 10.063], [8.85, 0.398, 9.874], [2.594, 0.757, 6.454], [7.766, 3.491, 6.449], [4.445, 4.77, 14.999], [0.278, 0.039, 5.573], [2.464, 6.873, 5.839], [5.31, 8.295, 11.751], [0.528, 1.597, 7.762], [0.428, 6.364, 10.315], [1.073, 1.298, 6.232], [0.229, 6.656, 11.884], [2.456, 6.853, 19.585], [9.002, 5.024, 19.344], [2.563, 8.589, 22.974], [1.093, 8.592, 21.58], [2.964, 2.2, 15.154], [9.063, 8.6, 21.373], [2.565, 1.587, 22.973], [8.777, 8.664, 19.3], [7.528, 1.38, 17.513], [7.408, 8.667, 17.786], [1.417, 10.34, 23.394], [7.682, -0.072, 19.514], [2.564, 5.085, 22.971], [10.481, 3.338, 21.858], [10.278, 1.469, 17.742], [7.818, 5.09, 22.958], [3.862, 6.837, 23.343], [5.227, 6.839, 21.868], [3.652, 1.686, 19.345], [3.861, 10.338, 23.348], [10.124, 3.349, 19.767], [3.101, 7.563, 13.039], [2.468, 0.03, 13.609], [9.064, 1.589, 21.376], [7.725, 6.681, 19.351], [1.096, 5.087, 21.575], [5.225, 10.339, 21.87], [3.616, 5.126, 19.151], [7.728, 3.518, 18.893], [4.936, 10.26, 19.707], [10.247, 6.782, 19.722], [3.81, 8.593, 21.388], [5.253, 5.114, 17.748], [10.136, 8.615, 17.846], [5.018, 3.357, 19.72], [4.913, 1.587, 17.786], [6.339, 8.59, 21.574], [5.228, 3.338, 21.867], [7.277, 1.306, 15.465], [2.392, 5.49, 17.51], [6.341, 1.587, 21.581], [10.012, 5.195, 17.557], [10.482, 6.839, 21.856], [3.566, 8.571, 19.209], [9.114, 6.842, 23.326], [6.671, 10.337, 23.392], [7.816, 8.59, 22.959], [9.067, 5.091, 21.373], [6.318, 6.948, 17.973], [1.417, 3.339, 23.394], [9.112, 10.342, 23.336], [3.813, 1.586, 21.387], [2.455, 0.058, 19.055], [0.86, 10.225, 17.857], [2.188, 8.482, 17.616], [7.819, 1.588, 22.963], [10.479, 10.342, 21.86], [3.861, 3.334, 23.343], [6.187, 10.273, 18.032], [8.952, 1.612, 19.182], [6.341, 5.09, 21.573], [6.672, 3.342, 23.389], [1.42, 6.836, 23.389], [7.712, 6.254, 16.51], [9.112, 3.341, 23.329], [0.986, 6.904, 18.065], [3.813, 5.085, 21.387], [6.104, 3.239, 17.779], [1.095, 1.59, 21.578], [6.673, 6.841, 23.387], [10.215, 10.34, 19.721], [0.244, 4.442, 12.714], [1.127, 8.748, 12.512], [6.044, 10.406, 15.901], [2.938, 6.7, 15.43], [2.587, 3.278, 18.922], [1.132, 3.391, 16.941], [4.988, 6.874, 19.668], [3.247, 3.766, 14.361], [4.906, 8.488, 17.679], [9.202, 4.961, 14.601], [1.414, 0.355, 16.017], [9.414, 5.958, 15.986], [6.646, 3.154, 15.825], [8.958, 0.614, 14.577], [5.415, 7.34, 14.132], [1.757, 4.617, 14.547], [6.711, 5.23, 14.465], [4.821, 9.883, 13.896]]}, "run_times": ["melt and quench of 2 cells with the learned potential PET-MAD, 64 runs (162 atoms): 2,434 to 6,188 s each on 4 vCPUs (AMD EPYC, Intel Xeon).", "r²SCAN relaxation, 128 runs (162 atoms): 106 to 1,242 s each on 16 vCPUs (AMD EPYC, Intel Xeon).", "HSE06 single point, 4 runs (162 atoms): 413 to 866 s each on 16 vCPUs (AMD EPYC, Intel Xeon)."]}